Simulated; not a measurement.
{"formula": "MgCd4S5", "space_group": "R3m", "property": "point defect", "of": {"defect": "Cd on Mg's site"}, "method": {"name": "HSE06 supercell at one k-point, with the atoms held where r²SCAN+rVV10 left them after a search in PBEsol, and corrected for its size", "program": "VASP 6.6.1, with our DFT code for the band gap and the permittivities, and pydefect 0.10.1 for the correction", "known_error": "This sort of defect wasn't checked systematically, but donors' levels deeper than 0.1 eV were 0.3 eV from measured ones on average, and anion vacancies' 0.5 eV."}, "notes": ["Charges from +2 to −2 were calculated, in a supercell of 70 atoms whose images lie 10.9 Å apart. There, at one mean-value k-point, away from Γ, VASP relaxed 15 defect structures with PBEsol, and then, with r²SCAN+rVV10, the best at each charge that the defect held. A relaxation stops, often at its first step in the second functional, once it is predicted to gain under 4 meV more in the first or 8 meV in the second, and that gain is counted. One that runs out of steps may have up to 50 meV left. The size correction (after Kumagai and Oba) uses a static permittivity of 8.2 to 8.3 by axis.", "VASP then ran HSE06 on one of the defect's structures and on the perfect cell, with the atoms held. Those are the states that were stable in r²SCAN or might become so, and the hybrid hasn't tested any other charge. The valence-band top is the perfect cell's highest level, moved by r²SCAN's step from its k-point to the true top, and the gap of 2.4 eV is HSE06's by our DFT code.", "An electron that might trap itself beside it wasn't sought. Only the nearest neighbours are listed, so longer bonds may be left out.", "The remaining notes are on the crystal's structure and ground state.", "The gap in r²SCAN+rVV10 is typically 20 to 30% too narrow, by our tests."], "structure": {"cell": {"a": 4.108, "c": 50.325}, "sites": [["Mg", "3a", 0, 0, 0], ["Cd", "3a", 0, 0, 0.2], ["Cd", "3a", 0, 0, 0.398], ["Cd", "3a", 0, 0, 0.6008], ["Cd", "3a", 0, 0, 0.7991], ["S", "3a", 0, 0, 0.1497], ["S", "3a", 0, 0, 0.3476], ["S", "3a", 0, 0, 0.5506], ["S", "3a", 0, 0, 0.7488], ["S", "3a", 0, 0, 0.9515]], "relaxed_in": "r²SCAN+rVV10", "starting_structure": "a calculated one from the Alexandria database"}, "values": {"host_band_gap_eV": 2.39, "stable_charges": [0], "transition_levels": []}, "ground_state": {"method": "r²SCAN+rVV10", "program": "our DFT code", "energy_above_hull_meV_per_atom": 16, "magnetic_order": "none"}, "notes_on_the_results": {"notes": ["The defect is neutral at every Fermi level, with no level found in the gap. No positive state was found to be stable in the gap. No negative state was found to be stable in the gap.", "Counting from the valence-band top, the study from r²SCAN+rVV10's energies, in the same gap, has no level in the gap.", "At a charge of 0, it has 4 S at 2.54 to 2.57 Å, where Mg had 4 S at 2.44 to 2.48 Å."]}, "run_times": {"this_property": ["Our DFT code, r²SCAN single point, 2 runs (10 atoms): 7 s (49 k-points) and 14 s (196 k-points) on 4 vCPUs (AMD EPYC).", "Our DFT code, r²SCAN single point with band energies, 3 runs (10 atoms): from 8 s (49 k-points, bands at 3 k-points) to 14 s (49 k-points, bands at 28 k-points) on 4 vCPUs (AMD EPYC), summing to 35 s.", "Our DFT code, HSE06 single point (10 atoms, 49 k-points): 30 s on 16 vCPUs (AMD EPYC).", "Our DFT code, r²SCAN DFPT Γ-point phonons, permittivity and Born charges with their ground state (10 atoms, 100 k-points, further k-points of its own for the field's response): 67 s on 16 vCPUs (AMD EPYC).", "pydefect, finite-size charge corrections, 16 runs: 2 to 5 s each on 4 vCPUs, summing to 42 s.", "Its runs, timed or not, include those on the perfect crystal, and the semilocal search for the defect's structures."]}}